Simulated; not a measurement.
{"formula": "IrS2", "space_group": "Pnma", "property": "electronic permittivity and Born charges", "method": {"name": "HSE06 perturbation theory, with the ions held, on the structure from r²SCAN", "program": "dft", "known_error": "In our tests of HSE06 on 19 crystals without moments, the electronic permittivity was typically 2% from the measured one, and at worst 35% too low."}, "notes": ["Those differ slightly, which adds to the error of any difference between the runs, and can by itself fail a check.", "The structure's stability wasn't tested in HSE06.", "The values leave out spin–orbit coupling."], "caution": "Some of these results are doubtful; see the notes after them.", "structure": {"cell": {"a": 19.949, "b": 3.58, "c": 5.655}, "sites": [["Ir", "4c", 0.0773, 0.25, 0.0733], ["Ir", "4c", 0.3038, 0.25, 0.0588], ["S", "4c", 0.1237, 0.25, 0.4531], ["S", "4c", 0.2633, 0.25, 0.6792], ["S", "4c", 0.3591, 0.25, 0.4366], ["S", "4c", 0.4914, 0.25, 0.723]], "relaxed_in": "r²SCAN", "starting_structure": "a measured one from the Crystallography Open Database"}, "values": {"electronic_permittivity": null, "refractive_index": null, "principal_refractive_indices": null, "birefringence": null, "reflectance_below_the_gap": null, "electronic_polarisability_Å3_per_formula_unit": null, "electronic_permittivity_tensor": null, "born_charges_e": null}, "ground_state": {"method": "r²SCAN", "program": "dft", "energy_above_hull_meV_per_atom": 0, "magnetic_order": "none"}, "notes_on_the_results": {"notes": ["The numbers that follow are only as calculated, and are too unsure to count as results. The response to a field didn't converge with the k-points of our usual mesh, and no finer one was run.", "Electronic permittivity ε∞, with the ions held: 13.33 along a, 12.25 along b and 10.42 along c, with a mean of 12.00. Well below the gap and above the vibrations, the mean gives a refractive index of 3.464, and the birefringence is 0.424.", "Born charges in e, as means over directions: Ir1 −1.22 (principal values −1.93, −0.95 and −0.77), Ir2 −2.21 (principal values −2.72, −2.32 and −1.58), S1 +0.55 (principal values +0.10, +0.35 and +1.21), S2 +1.20 (principal values +0.58, +1.02 and +2.00), S3 +1.65 (principal values +0.92, +1.23 and +2.80), S4 +0.02 (principal values −0.26, −0.24 and +0.58).", "Where the gap without exact exchange is narrow or closed, as it is here, HSE06's electronic permittivity can be far off.", "The remaining notes are on the crystal's structure and ground state.", "Only estimates put some other structures of this formula higher, so one may still be lower. They rest partly on stored DFT results in the DFT code's r²SCAN, and partly on a structure that a learned potential relaxed, and DFT didn't.", "At its size, the gap in r²SCAN is typically 20 to 40% too narrow, by our tests, and can be under half the real one."]}, "run_times": {"this_property": ["HSE06 single point (24 atoms, 20 k-points): 24 s on 16 vCPUs (AMD EPYC).", "HSE06 DFPT permittivity and Born charges with their ground state (24 atoms, 20 k-points): 25 min on 32 vCPUs (AMD EPYC).", "r²SCAN DFPT permittivity and Born charges with their ground state (24 atoms, 20 k-points): 1.9 min on 16 vCPUs (AMD EPYC).", "r²SCAN DFPT permittivity and Born charges with their ground state (24 atoms, 96 k-points, further k-points of its own for the field's response): 1.8 min on 16 vCPUs (AMD EPYC).", "Together these used 15 vCPU-hours."]}}